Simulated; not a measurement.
{"formula": "YRh6P4", "space_group": "P-6", "property": "plasma frequency and Fermi velocity", "method": {"name": "r²SCAN", "program": "The DFT code and BoltzTraP2 26.3.1", "known_error": "In our tests on 28 metals, its plasma frequencies missed the measured ones by 13% in the median and were mostly too high, most of all in the magnets Fe and FeSn, at 1.7 and 2.6 times the measured."}, "notes": ["BoltzTraP2 interpolated the bands from 180 irreducible k-points. The sums over the Fermi surface are at 300 K, without spin–orbit coupling. The plasma frequency is Drude's, unscreened. All electrons are taken to have one mean free path λ, which isn't calculated. Correlations that make electrons heavier are left out."], "values": {"plasma_frequency_eV": 2.11, "rms_fermi_velocity_1e5_m_per_s": 2.57, "resistivity_times_mean_free_path_1e-16_ohm_m2": 31.3, "lowest_plasma_frequency_eV": 1.46, "highest_plasma_frequency_eV": 3.02, "resistivity_times_mean_free_path_along_best_axis_1e-16_ohm_m2": 16.4, "resistivity_times_mean_free_path_along_worst_axis_1e-16_ohm_m2": 57.6}, "structure": {"cell": {"a": 6.959, "c": 3.755}, "sites": [["Y", "1a", 0, 0, 0], ["Rh", "3j", 0.4966, 0.0649, 0], ["Rh", "3k", 0.1765, 0.7818, 0.5], ["P", "1c", "1/3", "2/3", 0], ["P", "3k", 0.3709, 0.1726, 0.5]], "relaxed_in": "r²SCAN", "starting_structure": "a calculated one, made by putting other elements into a structure from the Materials Project or the Crystallography Open Database and relaxing it with the learned potential PET-OMat"}, "ground_state": {"method": "r²SCAN", "program": "dft", "energy_above_hull_meV_per_atom": 47, "magnetic_order": "none"}, "notes_on_the_results": {"notes": ["The plasma frequency is 1.46 eV in the ab plane and 3.02 along c, with a root mean square of 2.11. On their own k-mesh, these sums have 0.37 states per eV and atom at the Fermi level.", "The resistivity times λ is 57.6 × 10⁻¹⁶ Ω m² in the ab plane and 16.4 along c, with a harmonic mean of 31.3."]}, "run_times": {"this_property": ["r²SCAN single point with band energies (11 atoms, 396 k-points, bands at 63 k-points): 27 s on 4 vCPUs (AMD EPYC).", "r²SCAN single point with band energies, 2 runs (11 atoms, 396 k-points): 13 s (bands at 180 k-points) and 20 s (bands at 320 k-points) on 16 vCPUs (AMD EPYC).", "BoltzTraP2, band interpolation and Boltzmann transport, 2 runs (11 atoms, 4 bands): 3 s (63 irreducible k-points) and 3 s (180 irreducible k-points) on 4 vCPUs (AMD EPYC).", "Together these used 11 vCPU-minutes."]}}